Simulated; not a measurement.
{"formula": "Rb2Li3Cl5", "space_group": "Immm", "property": "relaxed structure and formation energy", "method": {"name": "r²SCAN", "program": "dft", "known_error": "On oxides and halides in our tests, it missed measured formation enthalpies by 0.07 eV per atom and volumes by 1% on average. Its competing phases and elements may have used any of our builds. Put on one zero, their energies agreed within 0.13 meV per atom in nine of ten, but about one magnetic run in fifty ended in another state."}, "notes": ["A learned potential took the relaxation's first steps, and DFT finished it. No distortion of lower symmetry was looked for, except any that an order of spins or orbitals brings, so the crystal may be unstable against one.", "The hull is built from a list of measured and predicted phases of these elements, in the same method. Most of those were relaxed by a learned potential and then loosely by DFT, which in a few left the potential's cell as it was.", "A label such as Li1 counts that element's sites, in the structure's order.", "The formation energy is relative to bcc Rb, bcc Li and Cl₂ molecules.", "Our list of phases has no other structure of this formula, so none was compared.", "The gap of a halide in r²SCAN is typically 25 to 35% too narrow, by our tests."], "values": {"formation_energy_eV_per_atom": -2.1, "energy_above_hull_meV_per_atom": 40, "cohesive_energy_eV_per_atom": 3.37, "band_gap_eV": 5.31, "gap_is_direct": false, "least_direct_gap_eV": 5.37, "density_g_per_cm3": 2.47, "volume_Å3_per_atom": 24.81, "magnetic_order": "none", "dimensions_of_bonding": 3, "is_polar": false, "nearest_neighbours_Å": {"Li–Cl": 2.39, "Rb–Cl": 3.33}, "neighbours": {"Rb": "8 Cl (2 at 3.33, 4 at 3.36 and 2 at 3.41 Å) [RbCl₈ cube]", "Li1": "4 Cl (2 at 2.45 and 2 at 2.58 Å) [LiCl₄ square]", "Li2": "5 Cl (1 at 2.39, 2 at 2.44 and 2 at 2.60 Å) [LiCl₅ trigonal bipyramid]", "Cl1": "2 Li at 2.58 Å (180° apart) and 4 Rb at 3.33 Å", "Cl2": "2 Li at 2.39 and 2.45 Å (180° apart) and 4 Rb at 3.36 Å", "Cl3": "4 Li (2 at 2.44 and 2 at 2.60 Å) and 2 Rb at 3.41 Å"}, "shortest_distances_of_other_pairs_Å": {"Li–Li": 3.68, "Rb–Li": 3.79}, "lowest_mixture_of_other_formulas": [{"formula": "RbLiCl2", "space_group": "Cmcm", "share_of_atoms": 0.8, "formation_energy_eV_per_atom": -2.157, "structure_is_from": "the Materials Project"}, {"formula": "LiCl", "space_group": "Fm-3m", "share_of_atoms": 0.2, "formation_energy_eV_per_atom": -2.071, "structure_is_from": "the Materials Project"}], "energy_above_that_mixture_meV_per_atom": 40}, "structure": {"cell": {"a": 4.311, "b": 5.152, "c": 22.344}, "sites": [["Rb", "4i", 0, 0, 0.3863], ["Li", "2a", 0, 0, 0], ["Li", "4i", 0, 0, 0.2166], ["Cl", "2d", 0.5, 0, 0.5], ["Cl", "4i", 0, 0, 0.1095], ["Cl", "4j", 0.5, 0, 0.2681]], "relaxed_in": "r²SCAN", "before_relaxation": {"source": "a calculated one from the Open Quantum Materials Database", "space_group": "Immm", "cell": {"a": 4.376, "b": 5.087, "c": 22.262}, "sites": [["Rb", "4i", 0, 0, 0.3856], ["Li", "2a", 0, 0, 0], ["Li", "4i", 0, 0, 0.2169], ["Cl", "2d", 0.5, 0, 0.5], ["Cl", "4i", 0, 0, 0.1093], ["Cl", "4j", 0.5, 0, 0.2667]]}}, "notes_on_the_results": {"notes": ["Through its 4 Cl, Li1 shares corners with 4 Li (Li–Cl–Li 180°). Through its 5 Cl, Li2 shares edges with 4 Li, and corners with 5 Li (Li–Cl–Li 124 to 180°). That count leaves out Rb.", "The relaxed crystal is itself among the listed phases, one from OQMD.", "No moments survive from a start with parallel spins.", "The band gap is indirect, from a point near k = (0.33, 0.47, 0) to Γ. The least direct gap lies at Γ. Here k is in the reciprocal axes of the conventional cell."]}, "run_times": {"relaxation_and_ground_state": ["The learned potential PET-MAD, first guess at the structure, which DFT may not use (10 atoms): 15 s on 4 vCPUs (AMD EPYC).", "r²SCAN single point, 2 runs (10 atoms): 16 s (48 k-points, spin-polarised) and 17 s (160 k-points) on 4 vCPUs (Intel Xeon).", "r²SCAN relaxation (10 atoms, 48 k-points, 5 steps): 15 s on 4 vCPUs (Intel Xeon).", "r²SCAN single point with band energies, 2 runs (10 atoms, 48 k-points): 10 s (bands at 15 k-points) and 11 s (bands at 55 k-points) on 4 vCPUs (Intel Xeon).", "Together these used 5.6 vCPU-minutes."]}}